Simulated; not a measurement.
{"formula": "Sr2CaZn", "space_group": "P4/mmm", "property": "pair of antisites", "of": {"defect": "Ca and Sr on each other's sites", "charge": 0}, "method": {"name": "r²SCAN supercell, relaxed in a fixed cell", "program": "dft", "known_error": "It wasn't checked against measurement; in our tests larger cells changed it by up to 0.52 eV, and may change it by more where the two atoms aren't neighbours or leave their sites."}, "notes": ["Two nearby atoms of unlike elements, from among Ca, Sr and Zn, were exchanged in a supercell of 48 atoms that repeats every 12.7 Å, and all atoms were relaxed in the fixed cell."], "values": {"energy_to_exchange_two_nearby_atoms_eV": 0.04}, "structure": {"cell": {"a": 3.949, "c": 9.981}, "sites": [["Sr", "2g", 0, 0, 0.3125], ["Ca", "1c", 0.5, 0.5, 0], ["Zn", "1d", 0.5, 0.5, 0.5]], "relaxed_in": "r²SCAN", "starting_structure": "a calculated one from the Alexandria database"}, "ground_state": {"method": "r²SCAN", "program": "dft", "energy_above_hull_meV_per_atom": 39, "magnetic_order": "none"}, "notes_on_the_results": {"notes": ["The cheapest pair that stays exchanged is Ca–Sr (4.19 Å), whose exchange takes 0.04 eV.", "The mean distance to the atoms that were nearest to each site goes from 4.11 to 4.14 Å with Sr on Ca's site (5 Ca and 7 Sr, which end at 3.97 to 4.26 Å) and from 3.44 to 3.34 Å with Ca on Sr's site (1 Sr and 4 Zn, which end at 3.24 to 3.68 Å).", "A learned potential (PET-OMat) gave DFT its first guess, and found no other low minimum by pushing the atoms around this pair, leaving aside any in which it goes back. Sr–Zn (3.36 Å) and Sr–Zn (6.52 Å) don't count, since on relaxing one of the two atoms goes back to its own site, or to another site of its element, or a like atom takes the site that it left. A further pair was relaxed only with that potential, which puts Ca–Zn (4.99 Å) higher, though it can misrank them."]}, "run_times": {"this_property": ["The learned potential PET-OMat, relaxations of a supercell with an antisite pair, 2 runs (48 atoms): 29 s (3 defect positions) and 40 s (1 defect position) on 16 vCPUs (AMD EPYC).", "r²SCAN relaxation in a fixed cell, 4 runs (48 atoms, 12 k-points): from 63 s (3 steps) to 8.0 min (16 steps) on 16 vCPUs (Intel Xeon), summing to 18 min.", "r²SCAN single point, 2 runs (4 atoms): 10 s (144 k-points) and 35 s (900 k-points) on 4 vCPUs (Intel Xeon).", "r²SCAN single point (48 atoms, 75 k-points): 3.9 min on 16 vCPUs (Intel Xeon).", "Together these used 6.2 vCPU-hours.", "Its runs, timed or not, include those on the perfect crystal."]}}